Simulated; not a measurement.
{"formula": "SrGaSbO", "space_group": "P6_3mc", "property": "second-order optical susceptibility", "method": {"name": "r²SCAN perturbation theory to third order, for the electrons at low frequency with the ions held", "program": "The DFT code, with our own scripts for the figures over directions", "known_error": "In our tests on CdTe, ZnGeP₂, GaAs and ZnO, whose gaps in r²SCAN are under 1.5 eV, the largest entries were 1.2, 1.2, 1.35 and 3.2 times those measured with infrared light (ZnO's by Zu et al., arXiv:2304.14532), and a smaller entry was far rougher."}, "notes": ["The response has local fields but no excitons, and keeps r²SCAN's own gap, which is about 1.4 eV on its k-mesh, though a mesh can miss the band edges.", "d is half of χ⁽²⁾, in Voigt's notation with x along a and z along c. Symmetry, and Kleinman's at low frequency, gives the entries that aren't listed, and all change sign in the inverted crystal.", "A powder's d is Kurtz and Perry's root mean square over orientations, which ignores phase matching. The largest d is a size, without its sign.", "The values leave out spin–orbit coupling.", "The remaining notes are on the crystal's structure and ground state.", "The gap in r²SCAN is typically 20 to 30% too narrow, by our tests.", "With spin–orbit coupling a gap in r²SCAN is usually too narrow, so it needn't be nearer the real one than the gap without."], "caution": "The crystal's structure or ground state is in some doubt; see the notes after the results.", "values": {"powder_d_pm_per_V": 7.4, "largest_d_with_pump_and_harmonic_polarised_alike_pm_per_V": 8.84, "light_polarised_for_that_d": "at θ = 47° from z, at any φ", "d_pm_per_V": {"d31": -6.47, "d33": -5.57}, "refractive_indices_for_light_polarised": {"across c": 3.094, "along c": 2.264}, "miller_ratio_pm_per_V": 0.021}, "structure": {"cell": {"a": 4.216, "c": 12.336}, "sites": [["Sr", "2b", "1/3", "2/3", 0], ["Ga", "2a", 0, 0, 0.2012], ["Sb", "2b", "1/3", "2/3", 0.2857], ["O", "2a", 0, 0, 0.0501]], "relaxed_in": "r²SCAN", "starting_structure": "a guess, made by putting other elements into another crystal's structure, and relaxing or resizing it with learned potentials"}, "ground_state": {"method": "r²SCAN", "program": "dft", "energy_above_hull_meV_per_atom": 7, "magnetic_order": "none"}, "notes_on_the_results": {"notes": ["Miller's ratio is the powder's d over the cube of the mean linear susceptibility. The run bounds its own numerical error at 0.01 pm/V in an entry of d.", "The remaining notes are on the crystal's structure and ground state.", "The crystal lies 7 meV per atom above another structure of this formula, one from our own calculations in space group R3m."]}, "run_times": {"this_property": ["r²SCAN DFPT Raman tensors and χ⁽²⁾ with their ground state (8 atoms, 72 k-points, 2,268-point k-mesh for the density and further k-points of its own for the field's response): 8.5 min on 16 vCPUs (AMD EPYC)."]}}